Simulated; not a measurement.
{"formula": "Fe2MnGa", "space_group": "I4/mmm", "property": "surface energy and work function", "of": {"face": "(1 0 1)", "terminations": ["Mn, with Fe at 0.82 Å beneath it as cut", "Fe, with Ga at 0.83 Å beneath it as cut"]}, "method": {"name": "r²SCAN on a slab", "program": "dft", "known_error": "In our r²SCAN tests on four faces of Fe and Ni, work functions were 0.25 to 1.0 eV too low, and Fe's mean surface energy matched measurement; other magnets' are untested."}, "notes": ["The slab was started in the crystal's magnetic order, and no other was tried at the face.", "The surface stress is rough: in our test on one face of a metal, it went from 0.8 to 1.9 N/m with the mesh and the thickness.", "The moments are sizes, for each element's outermost atoms, however deep those lie. Each is within a sphere whose radius is about 0.4 of its atom's shortest bond, so a change in that bond at the face changes the value by that alone.", "The cut breaks 25.8 Fe–Mn (2.65 to 2.66 Å), 12.9 Fe–Fe (2.57 Å), 12.9 Fe–Ga (2.64 to 2.66 Å) and 12.9 Mn–Ga (2.57 Å) bonds per nm², for the two new faces together.", "The slab's two sides differ, so its energy and stress are their means, and any pair of numbers is in the order of the terminations.", "The slab is bare and stoichiometric. A learned potential (PET-OMat) chose its cut and starting positions, from which r²SCAN relaxed it, with its middle held. A reconstruction may have been missed, and no other thickness was tried.", "The remaining notes are on the crystal's structure and ground state.", "r²SCAN puts the magnetic metals Cr, Fe and Co too low in energy beside many of their compounds, so one that has been made can seem unstable, most of all where that element is among its competing phases.", "r²SCAN can give a metal moments that are too large, or that the real one lacks, and can choose the wrong order."], "caution": "The crystal's structure or ground state is in some doubt; see the notes after the results.", "values": {"mean_surface_energy_J_per_m2": 2.01, "work_function_eV": [3.6, 3.79], "mean_tensile_surface_stress_averaged_over_directions_N_per_m": 1.9, "outer_atoms_move_out_from_slab_middle_A": [{"Mn": 0.12}, {"Fe": -0.18}], "moment_within_spheres_of_topmost_atoms_μB": [{"Mn": 4.26, "Fe": 2.58}, {"Mn": 3.41, "Fe": 2.9}], "their_moment_within_spheres_in_the_crystal_μB": [{"Mn": 3.5, "Fe": 2.62}, {"Mn": 3.5, "Fe": 2.62}]}, "structure": {"cell": {"a": 3.628, "c": 7.751}, "sites": [["Fe", "4d", 0, 0.5, 0.25], ["Mn", "2a", 0, 0, 0], ["Ga", "2b", 0, 0, 0.5]], "relaxed_in": "r²SCAN", "starting_structure": "a calculated one from the Materials Project", "slab": {"atoms": 32, "thickness_A": 13.1, "surface_cell": {"a": 3.63, "b": 8.56, "gamma": 90.0}}}, "ground_state": {"method": "r²SCAN", "program": "dft", "energy_above_hull_meV_per_atom": 88, "magnetic_order": "antiferromagnetic", "kind_of_order_is_decided_in_this_method": false}, "notes_on_the_results": {"notes": ["Another cut of this face gives 1.98 J/m².", "Another cut of this face gives 2.01 J/m², as the mean of its two sides.", "The remaining notes are on the crystal's structure and ground state.", "The crystal's relaxation began in space group Fm-3m with 4 atoms in the primitive cell, and didn't keep that symmetry.", "The magnetic order is undecided, since a start with parallel spins from this structure ends lower.", "Relaxed from the crystal's structure, a start with parallel spins ends as low or lower, so the magnetic order is in doubt."]}, "run_times": {"this_property": ["The learned potential PET-OMat, first guess at the structure, which DFT may not use (8 atoms): 8 s on 4 vCPUs (AMD EPYC).", "The learned potential PET-OMat, screening and relaxations of candidate slabs, 3 runs (at most 96 atoms): from 38 s (1 face) to 3.4 min (13 faces) on 16 vCPUs (AMD EPYC), summing to 4.8 min.", "r²SCAN relaxation in a fixed cell, 5 runs (spin-polarised, cell with vacuum): from 48 s (16 atoms, 100 k-points, 5 steps) to 18 min (64 atoms, 30 k-points, 6 steps) on 16 vCPUs (Intel Xeon), summing to 31 min.", "r²SCAN single point, 9 runs (spin-polarised): from 18 s (8 atoms, 2,025 k-points) to 11 min (64 atoms, 60 k-points, cell with vacuum) on 16 vCPUs (Intel Xeon), summing to 25 min.", "Together these used 16 vCPU-hours.", "These runs were for 5 cuts of its faces together."]}}